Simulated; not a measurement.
{"material": "amorphous Ta₀.₆Si₀.₄O₂.₃ on 4H-SiC", "family": "amorphous insulators on GaN and silicon carbide", "design": {"channel": "4H-SiC", "host": "Ta", "guest": "Si", "share": 0.4, "nitrogen": 0}, "what": "one periodic stack of amorphous Ta₀.₆Si₀.₄O₂.₃ and 4H-SiC(0001), with two interfaces", "formula": "Ta18C120H24O81Si132", "method": "Quenched from the melt with the learned potential PET-MAD, and partly relaxed in r²SCAN with the channel's inner planes held. The barriers use this stack's line-up, HSE06 edges for the channel, and dielectric-dependent PBE0 edges for the vibrating glass. The channel is two mirrored halves, whose backs are capped with hydrogen and face each other across a gap.", "check_against_measurements": {"summary": "Barriers for holes were compared with 18 photoemission values from three groups, mostly of simple oxides on GaN. A change of insulator within one group's values was 0.63 eV off, against 1.03 eV for predicting no change, but among the metal oxides alone it was hardly better than predicting no change. Barriers for electrons failed the same check (1.6 eV off, no better than no change), and oxynitrides, the interface's own dipole and the other properties are unchecked.", "properties": {"barrier for holes": {"bar": "missed, with an error in a change of 0.63 eV, where 0.5 was allowed and predicting no change gives 1.03", "least_change_taken_as_resolved": "0.65 eV"}}, "failed": {"barrier for electrons": "an error in a change of 1.63 eV, against a bar of 0.50 and 1.60 for predicting no change"}}, "known_limit": "Against 12 measured cases on GaN and SiC, ten of this method's conduction edges were within about 0.8 eV, as often high as low. MgO's was about 3 eV too low, and that of an oxide of Al and Ti 1.5 eV too high. So a change in the barrier for electrons between insulators was no better than predicting none.", "caveats": ["By our own rule, a cell is partly crystallised if its cations' strongest Bragg peak is over half a perfect crystal's. Glassy ones have 0.15 to 0.4 of it, and some lie between.", "The hybrid's gaps of these glasses can miss those of real films by about 2 eV either way. Silica's is 9.9 eV against a measured 8.9 (Afanas'ev and Stesmans, 2000), and MgO's barriers on GaN are 2.3 eV for holes and 0.1 for electrons, against a measured 1.2 and 2.8 (Supardan and colleagues, 2019)."], "quench_ps": 13.8, "partly_crystallised": false, "strongest_bragg_peak_of_the_cations": 0.242, "barriers_ev": {"electrons": 0.62, "holes": 2.619}, "r2scan_gap_at_one_k_point_ev": 2.594, "largest_force_left_ev_angstrom": 0.076, "structure_from_learned_potential": {"lattice_angstrom": [[9.228, 5.328, 0.0], [-9.228, 5.328, 0.0], [0.0, 0.0, 45.618]], "sites_fractional": [["Si", 0.0066, 0.5074, 0.6018], ["Si", 0.1671, 0.8346, 0.6002], ["Si", 0.0012, 0.0014, 0.601], ["Si", 0.1702, 0.3364, 0.6008], ["Si", 0.334, 0.6737, 0.5986], ["Si", 0.3348, 0.1718, 0.6011], ["Si", 0.5004, 0.5029, 0.6003], ["Si", 0.6614, 0.8348, 0.6021], ["Si", 0.5048, 0.006, 0.6003], ["Si", 0.6686, 0.336, 0.6003], ["Si", 0.8374, 0.6757, 0.6027], ["Si", 0.8342, 0.1703, 0.6002], ["C", 0.1673, 0.6699, 0.5855], ["C", 0.3357, 0.0044, 0.5882], ["C", 0.1673, 0.1687, 0.5868], ["C", 0.3345, 0.5047, 0.5866], ["C", 0.5014, 0.8388, 0.5861], ["C", 0.5022, 0.3367, 0.5868], ["C", 0.6678, 0.6706, 0.5884], ["C", 0.8322, 0.0008, 0.5882], ["C", 0.669, 0.1709, 0.5856], ["C", 0.8364, 0.5057, 0.5889], ["C", 0.0017, 0.8365, 0.5866], ["C", 0.003, 0.3373, 0.5881], ["Si", 0.1663, 0.6669, 0.545], ["Si", 0.3337, 0.001, 0.546], ["Si", 0.1666, 0.1667, 0.5456], ["Si", 0.3334, 0.5006, 0.5454], ["Si", 0.5006, 0.8346, 0.5452], ["Si", 0.5003, 0.3337, 0.5455], ["Si", 0.6671, 0.6675, 0.5462], ["Si", 0.8327, 0.9997, 0.5461], ["Si", 0.6668, 0.1671, 0.545], ["Si", 0.8341, 0.5014, 0.5464], ["Si", 0.0, 0.8336, 0.5456], ["Si", 0.0007, 0.3342, 0.546], ["C", 0.1667, 0.5, 0.5319], ["C", 0.3333, 0.8333, 0.5319], ["C", 0.1667, 1.0, 0.5319], ["C", 0.3333, 0.3333, 0.5319], ["C", 0.5, 0.6667, 0.5319], ["C", 0.5, 0.1667, 0.5319], ["C", 0.6667, 0.5, 0.5319], ["C", 0.8333, 0.8333, 0.5319], ["C", 0.6667, 1.0, 0.5319], ["C", 0.8333, 0.3333, 0.5319], ["C", 0.0, 0.6667, 0.5319], ["C", 0.0, 0.1667, 0.5319], ["Si", 0.1667, 0.5, 0.4903], ["Si", 0.3333, 0.8333, 0.4903], ["Si", 0.1667, 1.0, 0.4903], ["Si", 0.3333, 0.3333, 0.4903], ["Si", 0.5, 0.6667, 0.4903], ["Si", 0.5, 0.1667, 0.4903], ["Si", 0.6667, 0.5, 0.4903], ["Si", 0.8333, 0.8333, 0.4903], ["Si", 0.6667, 1.0, 0.4903], ["Si", 0.8333, 0.3333, 0.4903], ["Si", 0.0, 0.6667, 0.4903], ["Si", 0.0, 0.1667, 0.4903], ["C", 0.1667, 0.6667, 0.4765], ["C", 0.3333, 0.0, 0.4765], ["C", 0.1667, 0.1667, 0.4765], ["C", 0.3333, 0.5, 0.4765], ["C", 0.5, 0.8333, 0.4765], ["C", 0.5, 0.3333, 0.4765], ["C", 0.6667, 0.6667, 0.4765], ["C", 0.8333, 0.0, 0.4765], ["C", 0.6667, 0.1667, 0.4765], ["C", 0.8333, 0.5, 0.4765], ["C", 0.0, 0.8333, 0.4765], ["C", 0.0, 0.3333, 0.4765], ["Si", 0.1667, 0.6667, 0.4351], ["Si", 0.3333, 0.0, 0.4351], ["Si", 0.1667, 0.1667, 0.4351], ["Si", 0.3333, 0.5, 0.4351], ["Si", 0.5, 0.8333, 0.4351], ["Si", 0.5, 0.3333, 0.4351], ["Si", 0.6667, 0.6667, 0.4351], ["Si", 0.8333, 0.0, 0.4351], ["Si", 0.6667, 0.1667, 0.4351], ["Si", 0.8333, 0.5, 0.4351], ["Si", 0.0, 0.8333, 0.4351], ["Si", 0.0, 0.3333, 0.4351], ["C", 1.0, 0.5, 0.4215], ["C", 0.1667, 0.8333, 0.4215], ["C", 0.0, 0.0, 0.4215], ["C", 0.1667, 0.3333, 0.4215], ["C", 0.3333, 0.6667, 0.4215], ["C", 0.3333, 0.1667, 0.4215], ["C", 0.5, 0.5, 0.4215], ["C", 0.6667, 0.8333, 0.4215], ["C", 0.5, 1.0, 0.4215], ["C", 0.6667, 0.3333, 0.4215], ["C", 0.8333, 0.6667, 0.4215], ["C", 0.8333, 0.1667, 0.4215], ["Si", 1.0, 0.5, 0.38], ["Si", 0.1667, 0.8333, 0.38], ["Si", 0.0, 0.0, 0.38], ["Si", 0.1667, 0.3333, 0.38], ["Si", 0.3333, 0.6667, 0.38], ["Si", 0.3333, 0.1667, 0.38], ["Si", 0.5, 0.5, 0.38], ["Si", 0.6667, 0.8333, 0.38], ["Si", 0.5, 1.0, 0.38], ["Si", 0.6667, 0.3333, 0.38], ["Si", 0.8333, 0.6667, 0.38], ["Si", 0.8333, 0.1667, 0.38], ["C", 0.1667, 0.6667, 0.3661], ["C", 0.3333, 0.0, 0.3661], ["C", 0.1667, 0.1667, 0.3661], ["C", 0.3333, 0.5, 0.3661], ["C", 0.5, 0.8333, 0.3661], ["C", 0.5, 0.3333, 0.3661], ["C", 0.6667, 0.6667, 0.3661], ["C", 0.8333, 0.0, 0.3661], ["C", 0.6667, 0.1667, 0.3661], ["C", 0.8333, 0.5, 0.3661], ["C", 0.0, 0.8333, 0.3661], ["C", 0.0, 0.3333, 0.3661], ["H", 0.1667, 0.6667, 0.3427], ["H", 0.3333, 0.0, 0.3427], ["H", 0.1667, 0.1667, 0.3427], ["H", 0.3333, 0.5, 0.3427], ["H", 0.5, 0.8333, 0.3427], ["H", 0.5, 0.3333, 0.3427], ["H", 0.6667, 0.6667, 0.3427], ["H", 0.8333, 0.0, 0.3427], ["H", 0.6667, 0.1667, 0.3427], ["H", 0.8333, 0.5, 0.3427], ["H", 0.0, 0.8333, 0.3427], ["H", 0.0, 0.3333, 0.3427], ["Si", 0.9969, 0.5005, 0.001], ["Si", 0.1631, 0.8339, 0.999], ["Si", 0.994, 0.0005, 0.9989], ["Si", 0.1697, 0.3425, 0.0014], ["Si", 0.3349, 0.6713, 0.0016], ["Si", 0.3337, 0.1717, 0.0012], ["Si", 0.4987, 0.5036, 0.0016], ["Si", 0.6661, 0.8428, 0.0007], ["Si", 0.4979, 0.0108, 0.9968], ["Si", 0.665, 0.3346, 0.0003], ["Si", 0.825, 0.664, 0.9969], ["Si", 0.8384, 0.1716, 0.9998], ["C", 0.1652, 0.669, 0.0134], ["C", 0.3295, 0.001, 0.0132], ["C", 0.1635, 0.1696, 0.0127], ["C", 0.3342, 0.5045, 0.0158], ["C", 0.4983, 0.842, 0.013], ["C", 0.5008, 0.3378, 0.0149], ["C", 0.6656, 0.672, 0.0132], ["C", 0.8339, 0.005, 0.0147], ["C", 0.6684, 0.1687, 0.0129], ["C", 0.8311, 0.5029, 0.0133], ["C", 0.9953, 0.8325, 0.0118], ["C", 0.0014, 0.337, 0.0146], ["Si", 0.1664, 0.6673, 0.0551], ["Si", 0.3328, 0.9996, 0.0547], ["Si", 0.1657, 0.1669, 0.0548], ["Si", 0.3335, 0.5005, 0.0562], ["Si", 0.4999, 0.8358, 0.0547], ["Si", 0.5004, 0.3342, 0.0556], ["Si", 0.6671, 0.6677, 0.0548], ["Si", 0.8336, 0.0011, 0.0554], ["Si", 0.6668, 0.1663, 0.0546], ["Si", 0.8327, 0.5008, 0.0548], ["Si", 0.9988, 0.8328, 0.0542], ["Si", 0.0, 0.3336, 0.0556], ["C", 0.1667, 0.5, 0.0689], ["C", 0.3333, 0.8333, 0.0689], ["C", 0.1667, 1.0, 0.0689], ["C", 0.3333, 0.3333, 0.0689], ["C", 0.5, 0.6667, 0.0689], ["C", 0.5, 0.1667, 0.0689], ["C", 0.6667, 0.5, 0.0689], ["C", 0.8333, 0.8333, 0.0689], ["C", 0.6667, 1.0, 0.0689], ["C", 0.8333, 0.3333, 0.0689], ["C", 0.0, 0.6667, 0.0689], ["C", 0.0, 0.1667, 0.0689], ["Si", 0.1667, 0.5, 0.1104], ["Si", 0.3333, 0.8333, 0.1104], ["Si", 0.1667, 1.0, 0.1104], ["Si", 0.3333, 0.3333, 0.1104], ["Si", 0.5, 0.6667, 0.1104], ["Si", 0.5, 0.1667, 0.1104], ["Si", 0.6667, 0.5, 0.1104], ["Si", 0.8333, 0.8333, 0.1104], ["Si", 0.6667, 1.0, 0.1104], ["Si", 0.8333, 0.3333, 0.1104], ["Si", 0.0, 0.6667, 0.1104], ["Si", 0.0, 0.1667, 0.1104], ["C", 0.1667, 0.6667, 0.1242], ["C", 0.3333, 0.0, 0.1242], ["C", 0.1667, 0.1667, 0.1242], ["C", 0.3333, 0.5, 0.1242], ["C", 0.5, 0.8333, 0.1242], ["C", 0.5, 0.3333, 0.1242], ["C", 0.6667, 0.6667, 0.1242], ["C", 0.8333, 0.0, 0.1242], ["C", 0.6667, 0.1667, 0.1242], ["C", 0.8333, 0.5, 0.1242], ["C", 0.0, 0.8333, 0.1242], ["C", 0.0, 0.3333, 0.1242], ["Si", 0.1667, 0.6667, 0.1656], ["Si", 0.3333, 0.0, 0.1656], ["Si", 0.1667, 0.1667, 0.1656], ["Si", 0.3333, 0.5, 0.1656], ["Si", 0.5, 0.8333, 0.1656], ["Si", 0.5, 0.3333, 0.1656], ["Si", 0.6667, 0.6667, 0.1656], ["Si", 0.8333, 0.0, 0.1656], ["Si", 0.6667, 0.1667, 0.1656], ["Si", 0.8333, 0.5, 0.1656], ["Si", 0.0, 0.8333, 0.1656], ["Si", 0.0, 0.3333, 0.1656], ["C", 1.0, 0.5, 0.1793], ["C", 0.1667, 0.8333, 0.1793], ["C", 0.0, 0.0, 0.1793], ["C", 0.1667, 0.3333, 0.1793], ["C", 0.3333, 0.6667, 0.1793], ["C", 0.3333, 0.1667, 0.1793], ["C", 0.5, 0.5, 0.1793], ["C", 0.6667, 0.8333, 0.1793], ["C", 0.5, 1.0, 0.1793], ["C", 0.6667, 0.3333, 0.1793], ["C", 0.8333, 0.6667, 0.1793], ["C", 0.8333, 0.1667, 0.1793], ["Si", 1.0, 0.5, 0.2208], ["Si", 0.1667, 0.8333, 0.2208], ["Si", 0.0, 0.0, 0.2208], ["Si", 0.1667, 0.3333, 0.2208], ["Si", 0.3333, 0.6667, 0.2208], ["Si", 0.3333, 0.1667, 0.2208], ["Si", 0.5, 0.5, 0.2208], ["Si", 0.6667, 0.8333, 0.2208], ["Si", 0.5, 1.0, 0.2208], ["Si", 0.6667, 0.3333, 0.2208], ["Si", 0.8333, 0.6667, 0.2208], ["Si", 0.8333, 0.1667, 0.2208], ["C", 0.1667, 0.6667, 0.2346], ["C", 0.3333, 0.0, 0.2346], ["C", 0.1667, 0.1667, 0.2346], ["C", 0.3333, 0.5, 0.2346], ["C", 0.5, 0.8333, 0.2346], ["C", 0.5, 0.3333, 0.2346], ["C", 0.6667, 0.6667, 0.2346], ["C", 0.8333, 0.0, 0.2346], ["C", 0.6667, 0.1667, 0.2346], ["C", 0.8333, 0.5, 0.2346], ["C", 0.0, 0.8333, 0.2346], ["C", 0.0, 0.3333, 0.2346], ["H", 0.1667, 0.6667, 0.2581], ["H", 0.3333, 0.0, 0.2581], ["H", 0.1667, 0.1667, 0.2581], ["H", 0.3333, 0.5, 0.2581], ["H", 0.5, 0.8333, 0.2581], ["H", 0.5, 0.3333, 0.2581], ["H", 0.6667, 0.6667, 0.2581], ["H", 0.8333, 0.0, 0.2581], ["H", 0.6667, 0.1667, 0.2581], ["H", 0.8333, 0.5, 0.2581], ["H", 0.0, 0.8333, 0.2581], ["H", 0.0, 0.3333, 0.2581], ["O", 0.0273, 0.8329, 0.8489], ["Ta", 0.8538, 0.108, 0.8334], ["O", 0.686, 0.1743, 0.6841], ["O", 0.1738, 0.8957, 0.897], ["O", 0.6787, 0.8739, 0.9658], ["O", 0.7766, 0.6857, 0.7469], ["O", 0.1845, 0.3083, 0.7291], ["O", 0.3347, 0.697, 0.6342], ["O", 0.9706, 0.9921, 0.9636], ["O", 0.6004, 0.4446, 0.8317], ["O", 0.7949, 0.7099, 0.8193], ["Si", 0.1641, 0.8346, 0.8636], ["O", 0.7459, 0.0376, 0.9098], ["Ta", 0.0829, 0.5904, 0.7365], ["O", 0.4553, 0.7744, 0.8695], ["O", 0.2468, 0.4766, 0.8588], ["Ta", 0.9916, 0.3515, 0.9362], ["O", 0.3054, 0.2997, 0.8069], ["O", 0.1631, 0.0418, 0.7498], ["O", 0.9152, 0.047, 0.7559], ["O", 0.1897, 0.3813, 0.9649], ["O", 0.7155, 0.1171, 0.7396], ["Ta", 0.2937, 0.6295, 0.889], ["O", 0.4748, 0.8655, 0.8154], ["O", 0.4974, 0.5559, 0.7383], ["O", 0.7107, 0.6153, 0.8756], ["O", 0.8137, 0.8127, 0.6958], ["Si", 0.7587, 0.0304, 0.7636], ["O", 0.63, 0.9135, 0.698], ["O", 0.0916, 0.2673, 0.9167], ["Si", 0.7391, 0.0887, 0.7053], ["O", 0.4918, 0.0418, 0.9618], ["O", 0.537, 0.6483, 0.8329], ["O", 0.3256, 0.7808, 0.9167], ["O", 0.7074, 0.7562, 0.92], ["O", 0.1936, 0.3367, 0.6365], ["O", 0.2852, 0.5828, 0.6815], ["O", 0.9761, 0.9745, 0.9072], ["O", 0.316, 0.1758, 0.9151], ["O", 0.3382, 0.196, 0.637], ["Si", 0.3989, 0.9652, 0.8145], ["O", 0.8494, 0.7029, 0.6382], ["O", 0.7515, 0.1723, 0.8596], ["O", 0.3466, 0.3564, 0.6849], ["O", 0.4785, 0.5053, 0.9657], ["Si", 0.1634, 0.9115, 0.7671], ["O", 0.6468, 0.8575, 0.7555], ["O", 0.6272, 0.8235, 0.6376], ["O", 0.3139, 0.9507, 0.7841], ["O", 0.9056, 0.1285, 0.7024], ["Ta", 0.7266, 0.4894, 0.7467], ["Ta", 0.96, 0.8542, 0.668], ["O", 0.9575, 0.0051, 0.8195], ["Ta", 0.6606, 0.7456, 0.7246], ["Ta", 0.0571, 0.1116, 0.7248], ["O", 0.9329, 0.6381, 0.9132], ["Si", 0.3384, 0.3396, 0.6501], ["O", 0.1533, 0.8172, 0.9624], ["O", 0.7525, 0.0811, 0.7963], ["O", 0.2428, 0.5686, 0.7411], ["O", 0.087, 0.0282, 0.6916], ["Ta", 0.8162, 0.9435, 0.934], ["O", 0.9986, 0.9921, 0.6365], ["O", 0.4793, 0.4838, 0.636], ["Si", 0.3475, 0.5212, 0.9515], ["O", 0.0211, 0.2845, 0.8148], ["O", 0.5634, 0.1391, 0.9048], ["O", 0.6662, 0.3133, 0.6363], ["O", 0.0115, 0.1798, 0.8641], ["O", 0.8722, 0.1891, 0.9638], ["O", 0.0348, 0.5305, 0.6373], ["O", 0.5319, 0.0246, 0.6366], ["O", 0.7993, 0.6436, 0.9615], ["O", 0.1147, 0.5385, 0.9175], ["Si", 0.5449, 0.8029, 0.8395], ["O", 0.7115, 0.9149, 0.8457], ["O", 0.3502, 0.1863, 0.9664], ["O", 0.9893, 0.4847, 0.9654], ["O", 0.5051, 0.1421, 0.8164], ["O", 0.0433, 0.5405, 0.6986], ["Ta", 0.7418, 0.5973, 0.9183], ["O", 0.6494, 0.3238, 0.9651], ["Ta", 0.3347, 0.4886, 0.7123], ["Ta", 0.1359, 0.7424, 0.9244], ["O", 0.3017, 0.9332, 0.8433], ["O", 0.8414, 0.3109, 0.9104], ["O", 0.2463, 0.1952, 0.86], ["O", 0.155, 0.68, 0.8695], ["O", 0.8171, 0.1749, 0.6359], ["Ta", 0.494, 0.2067, 0.9374], ["O", 0.1388, 0.7824, 0.7442], ["O", 0.0499, 0.7585, 0.6837], ["O", 0.5644, 0.3564, 0.7709], ["O", 0.1632, 0.8234, 0.6356], ["O", 0.3418, 0.6582, 0.9659], ["Ta", 0.1466, 0.1438, 0.8974], ["O", 0.3627, 0.5362, 0.9166], ["O", 0.5942, 0.4064, 0.9196], ["O", 0.9005, 0.4839, 0.7558], ["O", 0.5273, 0.6529, 0.6909], ["Si", 0.6667, 0.6153, 0.8423], ["Ta", 0.4792, 0.2992, 0.8073], ["Ta", 0.4784, 0.7753, 0.6677], ["O", 0.686, 0.4364, 0.7107], ["Si", 0.954, 0.8534, 0.8196], ["O", 0.3479, 0.8367, 0.6804], ["Ta", 0.1744, 0.3042, 0.8382], ["Si", 0.7175, 0.1602, 0.8946], ["O", 0.0357, 0.8386, 0.791], ["Ta", 0.1593, 0.6805, 0.6649], ["Si", 0.6748, 0.1755, 0.6492]]}, "structure_after_r2scan": {"lattice_angstrom": [[9.228, 5.328, 0.0], [-9.228, 5.328, 0.0], [0.0, 0.0, 45.618]], "sites_fractional": [["Si", 0.0063, 0.5032, 0.6014], ["Si", 0.1654, 0.8315, 0.6009], ["Si", 0.0015, 0.9978, 0.6006], ["Si", 0.1701, 0.3329, 0.6005], ["Si", 0.3339, 0.6694, 0.5987], ["Si", 0.3346, 0.1679, 0.6003], ["Si", 0.5001, 0.499, 0.6], ["Si", 0.6612, 0.8302, 0.6017], ["Si", 0.5053, 0.0029, 0.6004], ["Si", 0.6687, 0.3313, 0.6009], ["Si", 0.8364, 0.6703, 0.6022], ["Si", 0.8349, 0.167, 0.5998], ["C", 0.1676, 0.668, 0.5861], ["C", 0.335, 0.0001, 0.5885], ["C", 0.1669, 0.1655, 0.5865], ["C", 0.3345, 0.5017, 0.5864], ["C", 0.5009, 0.8354, 0.5863], ["C", 0.5031, 0.3335, 0.5868], ["C", 0.6675, 0.6667, 0.5881], ["C", 0.8324, 0.9975, 0.5882], ["C", 0.669, 0.1676, 0.5856], ["C", 0.8358, 0.5012, 0.5889], ["C", 0.0013, 0.8328, 0.5864], ["C", 0.0032, 0.3343, 0.5879], ["Si", 0.1664, 0.6669, 0.5452], ["Si", 0.3334, 0.9999, 0.546], ["Si", 0.1665, 0.1661, 0.5455], ["Si", 0.3333, 0.5002, 0.5453], ["Si", 0.5004, 0.834, 0.5453], ["Si", 0.5009, 0.3333, 0.5455], ["Si", 0.667, 0.6667, 0.546], ["Si", 0.8327, 0.999, 0.546], ["Si", 0.6667, 0.1667, 0.5451], ["Si", 0.8338, 0.5004, 0.5464], ["Si", 0.0002, 0.8329, 0.5456], ["Si", 0.0008, 0.3337, 0.5459], ["C", 0.1667, 0.5, 0.5319], ["C", 0.3333, 0.8333, 0.5319], ["C", 0.1667, 1.0, 0.5319], ["C", 0.3333, 0.3333, 0.5319], ["C", 0.5, 0.6667, 0.5319], ["C", 0.5, 0.1667, 0.5319], ["C", 0.6667, 0.5, 0.5319], ["C", 0.8333, 0.8333, 0.5319], ["C", 0.6667, 1.0, 0.5319], ["C", 0.8333, 0.3333, 0.5319], ["C", 0.0, 0.6667, 0.5319], ["C", 0.0, 0.1667, 0.5319], ["Si", 0.1667, 0.5, 0.4903], ["Si", 0.3333, 0.8333, 0.4903], ["Si", 0.1667, 1.0, 0.4903], ["Si", 0.3333, 0.3333, 0.4903], ["Si", 0.5, 0.6667, 0.4903], ["Si", 0.5, 0.1667, 0.4903], ["Si", 0.6667, 0.5, 0.4903], ["Si", 0.8333, 0.8333, 0.4903], ["Si", 0.6667, 1.0, 0.4903], ["Si", 0.8333, 0.3333, 0.4903], ["Si", 0.0, 0.6667, 0.4903], ["Si", 0.0, 0.1667, 0.4903], ["C", 0.1667, 0.6667, 0.4765], ["C", 0.3333, 0.0, 0.4765], ["C", 0.1667, 0.1667, 0.4765], ["C", 0.3333, 0.5, 0.4765], ["C", 0.5, 0.8333, 0.4765], ["C", 0.5, 0.3333, 0.4765], ["C", 0.6667, 0.6667, 0.4765], ["C", 0.8333, 0.0, 0.4765], ["C", 0.6667, 0.1667, 0.4765], ["C", 0.8333, 0.5, 0.4765], ["C", 0.0, 0.8333, 0.4765], ["C", 0.0, 0.3333, 0.4765], ["Si", 0.1667, 0.6667, 0.4351], ["Si", 0.3333, 0.0, 0.4351], ["Si", 0.1667, 0.1667, 0.4351], ["Si", 0.3333, 0.5, 0.4351], ["Si", 0.5, 0.8333, 0.4351], ["Si", 0.5, 0.3333, 0.4351], ["Si", 0.6667, 0.6667, 0.4351], ["Si", 0.8333, 0.0, 0.4351], ["Si", 0.6667, 0.1667, 0.4351], ["Si", 0.8333, 0.5, 0.4351], ["Si", 0.0, 0.8333, 0.4351], ["Si", 0.0, 0.3333, 0.4351], ["C", 1.0, 0.5, 0.4215], ["C", 0.1667, 0.8333, 0.4215], ["C", 0.0, 0.0, 0.4215], ["C", 0.1667, 0.3333, 0.4215], ["C", 0.3333, 0.6667, 0.4215], ["C", 0.3333, 0.1667, 0.4215], ["C", 0.5, 0.5, 0.4215], ["C", 0.6667, 0.8333, 0.4215], ["C", 0.5, 1.0, 0.4215], ["C", 0.6667, 0.3333, 0.4215], ["C", 0.8333, 0.6667, 0.4215], ["C", 0.8333, 0.1667, 0.4215], ["Si", 1.0, 0.5, 0.38], ["Si", 0.1667, 0.8333, 0.38], ["Si", 0.0, 0.0, 0.38], ["Si", 0.1667, 0.3333, 0.38], ["Si", 0.3333, 0.6667, 0.38], ["Si", 0.3333, 0.1667, 0.38], ["Si", 0.5, 0.5, 0.38], ["Si", 0.6667, 0.8333, 0.38], ["Si", 0.5, 1.0, 0.38], ["Si", 0.6667, 0.3333, 0.38], ["Si", 0.8333, 0.6667, 0.38], ["Si", 0.8333, 0.1667, 0.38], ["C", 0.1667, 0.6667, 0.3661], ["C", 0.3333, 0.0, 0.3661], ["C", 0.1667, 0.1667, 0.3661], ["C", 0.3333, 0.5, 0.3661], ["C", 0.5, 0.8333, 0.3661], ["C", 0.5, 0.3333, 0.3661], ["C", 0.6667, 0.6667, 0.3661], ["C", 0.8333, 0.0, 0.3661], ["C", 0.6667, 0.1667, 0.3661], ["C", 0.8333, 0.5, 0.3661], ["C", 0.0, 0.8333, 0.3661], ["C", 0.0, 0.3333, 0.3661], ["H", 0.1667, 0.6667, 0.3427], ["H", 0.3333, 0.0, 0.3427], ["H", 0.1667, 0.1667, 0.3427], ["H", 0.3333, 0.5, 0.3427], ["H", 0.5, 0.8333, 0.3427], ["H", 0.5, 0.3333, 0.3427], ["H", 0.6667, 0.6667, 0.3427], ["H", 0.8333, 0.0, 0.3427], ["H", 0.6667, 0.1667, 0.3427], ["H", 0.8333, 0.5, 0.3427], ["H", 0.0, 0.8333, 0.3427], ["H", 0.0, 0.3333, 0.3427], ["Si", 0.9989, 0.4983, 0.9995], ["Si", 0.1623, 0.8291, 0.9991], ["Si", 0.9919, 0.9956, 0.9987], ["Si", 0.1679, 0.3368, 0.0018], ["Si", 0.3337, 0.6657, 0.0015], ["Si", 0.3333, 0.1681, 0.0011], ["Si", 0.4982, 0.4991, 0.0021], ["Si", 0.6646, 0.8363, 0.0012], ["Si", 0.4965, 0.0036, 0.9983], ["Si", 0.6637, 0.3292, 1.0], ["Si", 0.8245, 0.6602, 0.9967], ["Si", 0.8352, 0.1677, 0.0011], ["C", 0.1653, 0.6653, 0.0133], ["C", 0.3283, 0.9973, 0.0133], ["C", 0.1625, 0.165, 0.0124], ["C", 0.3329, 0.4999, 0.0158], ["C", 0.4971, 0.8362, 0.0132], ["C", 0.5005, 0.3341, 0.0148], ["C", 0.6651, 0.6675, 0.0134], ["C", 0.8322, 0.0008, 0.0146], ["C", 0.6661, 0.1646, 0.0136], ["C", 0.8315, 0.4986, 0.0123], ["C", 0.9948, 0.8291, 0.0116], ["C", 0.0006, 0.3347, 0.0144], ["Si", 0.1662, 0.6664, 0.055], ["Si", 0.3323, 0.9989, 0.0548], ["Si", 0.1654, 0.1659, 0.0548], ["Si", 0.3332, 0.4998, 0.0562], ["Si", 0.4994, 0.8345, 0.0549], ["Si", 0.5005, 0.3336, 0.0556], ["Si", 0.667, 0.6668, 0.055], ["Si", 0.8333, 0.0002, 0.0554], ["Si", 0.6663, 0.1658, 0.0549], ["Si", 0.833, 0.5, 0.0544], ["Si", 0.9986, 0.8321, 0.0541], ["Si", 0.0001, 0.3339, 0.0555], ["C", 0.1667, 0.5, 0.0689], ["C", 0.3333, 0.8333, 0.0689], ["C", 0.1667, 1.0, 0.0689], ["C", 0.3333, 0.3333, 0.0689], ["C", 0.5, 0.6667, 0.0689], ["C", 0.5, 0.1667, 0.0689], ["C", 0.6667, 0.5, 0.0689], ["C", 0.8333, 0.8333, 0.0689], ["C", 0.6667, 1.0, 0.0689], ["C", 0.8333, 0.3333, 0.0689], ["C", 0.0, 0.6667, 0.0689], ["C", 0.0, 0.1667, 0.0689], ["Si", 0.1667, 0.5, 0.1104], ["Si", 0.3333, 0.8333, 0.1104], ["Si", 0.1667, 1.0, 0.1104], ["Si", 0.3333, 0.3333, 0.1104], ["Si", 0.5, 0.6667, 0.1104], ["Si", 0.5, 0.1667, 0.1104], ["Si", 0.6667, 0.5, 0.1104], ["Si", 0.8333, 0.8333, 0.1104], ["Si", 0.6667, 1.0, 0.1104], ["Si", 0.8333, 0.3333, 0.1104], ["Si", 0.0, 0.6667, 0.1104], ["Si", 0.0, 0.1667, 0.1104], ["C", 0.1667, 0.6667, 0.1242], ["C", 0.3333, 0.0, 0.1242], ["C", 0.1667, 0.1667, 0.1242], ["C", 0.3333, 0.5, 0.1242], ["C", 0.5, 0.8333, 0.1242], ["C", 0.5, 0.3333, 0.1242], ["C", 0.6667, 0.6667, 0.1242], ["C", 0.8333, 0.0, 0.1242], ["C", 0.6667, 0.1667, 0.1242], ["C", 0.8333, 0.5, 0.1242], ["C", 0.0, 0.8333, 0.1242], ["C", 0.0, 0.3333, 0.1242], ["Si", 0.1667, 0.6667, 0.1656], ["Si", 0.3333, 0.0, 0.1656], ["Si", 0.1667, 0.1667, 0.1656], ["Si", 0.3333, 0.5, 0.1656], ["Si", 0.5, 0.8333, 0.1656], ["Si", 0.5, 0.3333, 0.1656], ["Si", 0.6667, 0.6667, 0.1656], ["Si", 0.8333, 0.0, 0.1656], ["Si", 0.6667, 0.1667, 0.1656], ["Si", 0.8333, 0.5, 0.1656], ["Si", 0.0, 0.8333, 0.1656], ["Si", 0.0, 0.3333, 0.1656], ["C", 1.0, 0.5, 0.1793], ["C", 0.1667, 0.8333, 0.1793], ["C", 0.0, 0.0, 0.1793], ["C", 0.1667, 0.3333, 0.1793], ["C", 0.3333, 0.6667, 0.1793], ["C", 0.3333, 0.1667, 0.1793], ["C", 0.5, 0.5, 0.1793], ["C", 0.6667, 0.8333, 0.1793], ["C", 0.5, 1.0, 0.1793], ["C", 0.6667, 0.3333, 0.1793], ["C", 0.8333, 0.6667, 0.1793], ["C", 0.8333, 0.1667, 0.1793], ["Si", 1.0, 0.5, 0.2208], ["Si", 0.1667, 0.8333, 0.2208], ["Si", 0.0, 0.0, 0.2208], ["Si", 0.1667, 0.3333, 0.2208], ["Si", 0.3333, 0.6667, 0.2208], ["Si", 0.3333, 0.1667, 0.2208], ["Si", 0.5, 0.5, 0.2208], ["Si", 0.6667, 0.8333, 0.2208], ["Si", 0.5, 1.0, 0.2208], ["Si", 0.6667, 0.3333, 0.2208], ["Si", 0.8333, 0.6667, 0.2208], ["Si", 0.8333, 0.1667, 0.2208], ["C", 0.1667, 0.6667, 0.2346], ["C", 0.3333, 0.0, 0.2346], ["C", 0.1667, 0.1667, 0.2346], ["C", 0.3333, 0.5, 0.2346], ["C", 0.5, 0.8333, 0.2346], ["C", 0.5, 0.3333, 0.2346], ["C", 0.6667, 0.6667, 0.2346], ["C", 0.8333, 0.0, 0.2346], ["C", 0.6667, 0.1667, 0.2346], ["C", 0.8333, 0.5, 0.2346], ["C", 0.0, 0.8333, 0.2346], ["C", 0.0, 0.3333, 0.2346], ["H", 0.1667, 0.6667, 0.2581], ["H", 0.3333, 0.0, 0.2581], ["H", 0.1667, 0.1667, 0.2581], ["H", 0.3333, 0.5, 0.2581], ["H", 0.5, 0.8333, 0.2581], ["H", 0.5, 0.3333, 0.2581], ["H", 0.6667, 0.6667, 0.2581], ["H", 0.8333, 0.0, 0.2581], ["H", 0.6667, 0.1667, 0.2581], ["H", 0.8333, 0.5, 0.2581], ["H", 0.0, 0.8333, 0.2581], ["H", 0.0, 0.3333, 0.2581], ["O", 0.0188, 0.7807, 0.8465], ["Ta", 0.8475, 0.0651, 0.8339], ["O", 0.6982, 0.1589, 0.6844], ["O", 0.143, 0.8315, 0.8971], ["O", 0.6718, 0.8547, 0.9659], ["O", 0.7861, 0.6423, 0.7423], ["O", 0.2065, 0.2755, 0.7299], ["O", 0.3329, 0.6854, 0.6347], ["O", 0.9642, 0.9828, 0.9632], ["O", 0.594, 0.4025, 0.8331], ["O", 0.7821, 0.6662, 0.8182], ["Si", 0.1526, 0.7862, 0.8633], ["O", 0.7407, 0.0057, 0.9108], ["Ta", 0.071, 0.5425, 0.7361], ["O", 0.4562, 0.7381, 0.8709], ["O", 0.2434, 0.4332, 0.8596], ["Ta", 0.99, 0.3234, 0.9361], ["O", 0.3003, 0.2515, 0.8087], ["O", 0.1592, 0.9939, 0.7477], ["O", 0.9362, 0.0393, 0.7569], ["O", 0.1867, 0.3693, 0.9649], ["O", 0.7241, 0.0889, 0.7393], ["Ta", 0.2842, 0.5942, 0.8877], ["O", 0.4595, 0.8199, 0.8164], ["O", 0.51, 0.5257, 0.7375], ["O", 0.7076, 0.5852, 0.8754], ["O", 0.8314, 0.7989, 0.6944], ["Si", 0.773, 0.0057, 0.763], ["O", 0.637, 0.8947, 0.6965], ["O", 0.0807, 0.2253, 0.9186], ["Si", 0.7493, 0.0674, 0.7046], ["O", 0.4889, 0.0259, 0.9627], ["O", 0.5262, 0.6055, 0.8329], ["O", 0.3053, 0.7432, 0.9153], ["O", 0.6838, 0.7184, 0.9193], ["O", 0.1936, 0.332, 0.6362], ["O", 0.2941, 0.5676, 0.6827], ["O", 0.9625, 0.9262, 0.9076], ["O", 0.2992, 0.1178, 0.9162], ["O", 0.3378, 0.1896, 0.6361], ["Si", 0.3875, 0.9235, 0.8164], ["O", 0.8494, 0.6911, 0.6378], ["O", 0.7428, 0.1285, 0.8599], ["O", 0.3483, 0.3397, 0.6838], ["O", 0.4778, 0.4969, 0.9661], ["Si", 0.1534, 0.8656, 0.767], ["O", 0.6741, 0.8323, 0.7534], ["O", 0.6262, 0.8115, 0.6374], ["O", 0.2977, 0.9081, 0.7865], ["O", 0.9163, 0.1056, 0.7023], ["Ta", 0.708, 0.4394, 0.744], ["Ta", 0.9821, 0.8421, 0.6653], ["O", 0.9507, 0.9614, 0.8202], ["Ta", 0.6796, 0.7182, 0.7224], ["Ta", 0.0687, 0.0846, 0.7242], ["O", 0.9157, 0.5913, 0.9145], ["Si", 0.3377, 0.3321, 0.649], ["O", 0.1521, 0.8058, 0.9626], ["O", 0.7514, 0.0422, 0.796], ["O", 0.229, 0.5168, 0.7412], ["O", 0.1041, 0.0126, 0.6896], ["Ta", 0.8034, 0.9037, 0.934], ["O", 0.003, 0.9842, 0.6361], ["O", 0.478, 0.479, 0.6357], ["Si", 0.3452, 0.5085, 0.952], ["O", 0.0165, 0.2424, 0.816], ["O", 0.5636, 0.1154, 0.9053], ["O", 0.6688, 0.3063, 0.637], ["O", 0.002, 0.1356, 0.865], ["O", 0.8653, 0.1866, 0.9652], ["O", 0.0359, 0.5231, 0.6371], ["O", 0.5348, 0.021, 0.6367], ["O", 0.7995, 0.6411, 0.9611], ["O", 0.1041, 0.5016, 0.9149], ["Si", 0.5356, 0.7605, 0.8398], ["O", 0.7036, 0.8714, 0.8446], ["O", 0.3525, 0.1823, 0.9662], ["O", 0.007, 0.4915, 0.9632], ["O", 0.5018, 0.0991, 0.8167], ["O", 0.0463, 0.5135, 0.6972], ["Ta", 0.7304, 0.5669, 0.9181], ["O", 0.6488, 0.31, 0.9646], ["Ta", 0.3438, 0.4651, 0.713], ["Ta", 0.1177, 0.6945, 0.9281], ["O", 0.2967, 0.9021, 0.8458], ["O", 0.8428, 0.2786, 0.9092], ["O", 0.2345, 0.1502, 0.8624], ["O", 0.1555, 0.6359, 0.8639], ["O", 0.8208, 0.1707, 0.6355], ["Ta", 0.489, 0.1802, 0.9382], ["O", 0.1373, 0.7339, 0.7457], ["O", 0.0566, 0.7369, 0.6853], ["O", 0.5571, 0.3167, 0.7717], ["O", 0.1522, 0.8178, 0.6371], ["O", 0.3389, 0.6468, 0.9657], ["Ta", 0.1331, 0.098, 0.8993], ["O", 0.3536, 0.5082, 0.9171], ["O", 0.5786, 0.3787, 0.9192], ["O", 0.8817, 0.4296, 0.752], ["O", 0.5344, 0.6316, 0.691], ["Si", 0.6577, 0.5746, 0.8421], ["Ta", 0.4762, 0.2566, 0.8082], ["Ta", 0.4834, 0.7573, 0.6683], ["O", 0.6553, 0.3798, 0.7088], ["Si", 0.943, 0.8075, 0.8186], ["O", 0.3528, 0.8201, 0.6802], ["Ta", 0.1695, 0.2606, 0.8392], ["Si", 0.7132, 0.1279, 0.8949], ["O", 0.0169, 0.7947, 0.7887], ["Ta", 0.1636, 0.6619, 0.6656], ["Si", 0.679, 0.1683, 0.6496]]}, "definitions": "The barrier for holes is the channel's valence edge less the insulator's, and that for electrons is the insulator's conduction edge less the channel's. By our own rule, the glass's valence edge passes over one filled level for every 20 anions, which in oxides usually puts it 0.2 to 0.7 eV under the highest, and with nitrogen can put it further. Its conduction edge passes over up to as many empty levels that are spread over fewer than ten atoms.", "run_times": ["r²SCAN and HSE06 on the channel's crystal (8 atoms): 8 s on 16 vCPUs (Intel Xeon).", "melt, quench and vibrations of the glass with PET-MAD, 6 runs (99 atoms): 1,942 to 2,043 s each on 4 vCPUs (AMD EPYC).", "r²SCAN relaxation of the glass in the DFT code, 6 runs (99 atoms): 217 to 488 s each on 16 vCPUs (AMD EPYC, Intel Xeon).", "levels of the glass in the DFT code, once with HSE06 and twice with dielectric-dependent PBE0, 6 runs (99 atoms): 219 to 528 s each on 16 vCPUs (AMD EPYC, Intel Xeon).", "melt and quench of the insulator on the channel with PET-MAD, 10 runs (279 atoms): 925 to 2,031 s each on 16 vCPUs (AMD EPYC, Intel Xeon).", "r²SCAN relaxation of the stack in the DFT code, 10 runs (375 atoms): 217 to 557 s each on 16 vCPUs (AMD EPYC, Intel Xeon)."]}